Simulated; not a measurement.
{"formula": "Lu6Co30P19", "space_group": "P-6", "property": "Bader charges", "method": {"name": "r²SCAN, with Bader's analysis of the density", "program": "our DFT code", "known_error": "In our tests on over 100 crystals, our DFT code's and VASP's mean charges of an element differed by 0.01 e in the median, and by about 0.3 e at most, in perchlorates, where our DFT code's match a calculation with all the electrons."}, "notes": ["Sites are numbered by element in the order of the structure's list, and are given only where an element's atoms differ by 0.05 e or more.", "A Bader charge is not an oxidation state: in a salt it's usually smaller, and in an alloy it also counts how the atoms share the space.", "Our own script averages the atoms' charges, and gives any maximum of the density on a bond between two like atoms of a non-metal or metalloid to those atoms.", "Electrons between the atoms, as in an electride, count as an atom's unless the density has a maximum there.", "The remaining notes are on the crystal's structure and ground state.", "r²SCAN puts the magnetic metals Cr, Fe and Co too low in energy beside many of their compounds, so one that has been made can seem unstable, most of all where that element is among its competing phases.", "r²SCAN can give a metal moments that are too large, or that the real one lacks, and can choose the wrong order."], "caution": "The crystal's structure or ground state is in some doubt; see the notes after the results.", "values": {"mean_charges_e": {"Lu": 1.69, "Co": 0.09, "P": -0.68}, "charges_of_unlike_sites_e": {"Co1": 0.06, "Co2": 0.0, "Co3": 0.23, "Co4": 0.02, "Co5": 0.01, "Co6": 0.01, "Co7": 0.39, "Co8": 0.01, "Co9": -0.01, "Co10": 0.23, "P1": -0.42, "P2": -0.73, "P3": -0.71, "P4": -0.65, "P5": -0.72, "P6": -0.66, "P7": -0.72}, "mean_basin_volumes_Å3": {"Lu": 12.4, "Co": 10.3, "P": 13.7}}, "structure": {"cell": {"a": 14.483, "c": 3.544}, "sites": [["Lu", "3j", 0.0961, 0.3924, 0], ["Lu", "3k", 0.3913, 0.2956, 0.5], ["Co", "3j", 0.0274, 0.1569, 0], ["Co", "3j", 0.046, 0.7749, 0], ["Co", "3j", 0.2252, 0.6526, 0], ["Co", "3j", 0.4176, 0.152, 0], ["Co", "3j", 0.5368, 0.463, 0], ["Co", "3k", 0.0745, 0.5374, 0.5], ["Co", "3k", 0.1354, 0.1119, 0.5], ["Co", "3k", 0.1515, 0.7352, 0.5], ["Co", "3k", 0.2741, 0.0502, 0.5], ["Co", "3k", 0.5734, 0.2248, 0.5], ["P", "1a", 0, 0, 0], ["P", "3j", 0.0612, 0.6297, 0], ["P", "3j", 0.2586, 0.1378, 0], ["P", "3j", 0.5469, 0.3175, 0], ["P", "3k", 0.1203, 0.2575, 0.5], ["P", "3k", 0.2298, 0.5469, 0.5], ["P", "3k", 0.4325, 0.0613, 0.5]], "relaxed_in": "r²SCAN", "starting_structure": "a calculated one from the Materials Project"}, "ground_state": {"method": "r²SCAN", "program": "our DFT code", "energy_above_hull_meV_per_atom": 6, "magnetic_order": "ferrimagnetic", "kind_of_order_is_decided_in_this_method": false}, "notes_on_the_results": {"notes": ["The remaining notes are on the crystal's structure and ground state.", "The magnetic order is undecided, since the lowest states are too close to rank with confidence.", "In its magnetic order, a distortion shifts atoms by up to 0.01 Å, which is averaged out in the structure that is given."]}, "run_times": {"this_property": ["Our DFT code, r²SCAN single point with Bader charges (55 atoms, 224 k-points, spin-polarised): 55 min on 32 vCPUs (Intel Xeon)."]}}